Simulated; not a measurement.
{"formula": "ZnSnAsP", "space_group": "Cc", "property": "refractive index and optical absorption", "method": {"name": "r²SCAN by independent particles, moved to HSE06's gap, without excitons, local fields, phonons or spin–orbit coupling", "program": "dft", "known_error": "In our tests on 54 crystals with direct gaps over 1.2 eV, it missed the refractive index measured below the gap by 3% on average, while Abbe numbers were about a quarter too high, and absorption near the edge was often only half the measured."}, "notes": ["The onsets share the error of HSE06's gap. In our tests on 150 semiconductors to which it gave 1 to 4 eV, HSE06 missed the measured gap by 0.3 eV on average, and was up to about 1 eV too narrow in ionic ones."], "caution": "Some of these results are doubtful; see the notes after them.", "structure": {"cell": {"a": 8.142, "b": 8.142, "c": 7.057, "beta": 125.21}, "sites": [["Zn", "4a", 0, 0.1351, 0], ["Sn", "4a", 0.0123, 0.3784, 0.5003], ["As", "4a", 0.1202, 0.1117, 0.7502], ["P", "4a", 0.1429, 0.3656, 0.2503]], "relaxed_in": "r²SCAN", "starting_structure": "a calculated one from the Open Quantum Materials Database"}, "values": {"refractive_index_at_long_wavelengths": 3.32, "electronic_permittivity": 11.0, "refractive_index_at_589_nm": 3.98, "refractive_index_at_589_nm_by_polarisation": {"at 48° from a": 3.9, "along b": 3.98, "at 13° from c": 4.04}, "birefringence_at_long_wavelengths": 0.063, "birefringence_at_589_nm": 0.143, "abbe_number": null, "onset_of_direct_absorption_at_1_per_μm_eV": 1.24, "onset_above_band_gap_eV": 0.1, "onset_of_direct_absorption_at_10_per_μm_eV": 2.24, "direct_absorption_at_589_nm_per_μm": 7.4, "efficiency_of_an_ideal_solar_cell_0.5_μm_thick_by_direct_absorption_percent": 29.8}, "ground_state": {"method": "r²SCAN", "program": "dft", "energy_above_hull_meV_per_atom": 2, "magnetic_order": "none"}, "notes_on_the_results": {"notes": ["Every transition is moved up by 0.38 eV, which makes the least direct gap 1.14 eV, as in HSE06. That is also its band gap.", "The transition across r²SCAN's least direct gap, at Γ, is allowed: its Kane energy 2|p|²/m is 4.49 eV, as a mean over polarisations. Another strong transition lies only 0.07 eV higher, and isn't counted.", "Some polarisation reaches 1 per μm at 1.18 eV, and at 1.29 eV all of them do, a spread of 0.10 eV. The first polarisation lies at 5° from c and the last nearly perpendicular to the bc plane, 89° apart.", "Up to 8 eV, the mean ε₂, smoothed, has peaks of 12 at 2.7 eV and 18 at 4.8 eV.", "Light of 589 nm lies above the direct gap, so the index there is the real part of a complex one, which we haven't tested and which can change fast with the wavelength. The mean index rises by 0.5726 from 656 to 486 nm, for an Abbe number of 5.2, which doesn't count, since the crystal absorbs at or near those wavelengths.", "Sunlight (AM1.5G) offers 42.7 mA/cm² above the band gap of 1.14 eV, of which a film 500 nm thick on a mirror, with no reflection at its front, absorbs 38.1. With only the radiative loss of a perfect absorber with that gap, a film's efficiency would be 29.8%.", "The remaining notes are on the crystal's structure and ground state.", "At its size, the gap in r²SCAN is typically 20 to 40% too narrow, by our tests, and can be under half the real one."]}, "run_times": {"this_property": ["HSE06 single point with band energies (8 atoms, 75 k-points, bands at 4 k-points): 27 s on 16 vCPUs (AMD EPYC).", "r²SCAN single point with independent-particle optics, 2 runs (8 atoms, 180 k-points): 26 s (1 k-point for the optics, 13 empty bands) and 9.3 min (36 empty bands) on 4 vCPUs (AMD EPYC).", "Together these used 46 vCPU-minutes."]}}